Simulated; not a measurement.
{"material": "amorphous SiO₂/largely crystalline HfO₂ with an oxide layer of 75% Na and 25% Sn", "family": "dipole layers between amorphous silica and largely crystalline hafnia", "design": {"dopant": "Sn", "codopant": "Na", "share": 75}, "added_cations_1e14_per_cm2": {"Na": 5.44, "Sn": 1.81}, "method": "Learned potentials made this structure. NEP89 quenched the two films, and PET-MAD relaxed them, and then, with every mass set to 25 u, melted the middle of the stack at 5000 K, held it at 3200 K for 4.5 ps, cooled it to 1400 K in 9 ps and then to 100 K, and relaxed it. r²SCAN at 500 eV (PAW, Γ point, dipole correction) then relaxed it for up to 12 steps, towards 0.12 eV/Å. Atoms tagged 0 stayed where the potentials put them, and those tagged 2 moved as one body. The undoped stacks' and crystalline oxides' values were calculated beforehand in the DFT code, with the same PAW files. A threshold shift is the vacuum step of a blank, which is the same stack with a layer of HfO₂, less this stack's.", "check_against_measurements": "This method missed its check: for six elements, differences between mean shifts were 0.32 V off, where 0.25 was allowed and predicting no change gives 0.44. That supports a large change's direction, and not its size. The other quantities are unchecked. No measured shift was compared for Na. No measured shift was compared for Sn.", "limits": "There is no silicon channel, gate metal or fixed charge, and the layer was put at the interface by hand. The potentials have no explicit long-range electrostatics. PET-MAD's energies favour large dipoles more than r²SCAN's do, so it probably exaggerates differences between layers. The slab's free faces can set its gap. The melt's height is fixed by an assumed volume for each oxide, which the added thickness mostly repeats.", "note": "This is one small glass. Its step scatters from glass to glass by 0.6 to 1.2 V, depending on the layer, so only the mean of many is a prediction. A state's shares are as the DFT code divides it among the atoms, and another division would give other shares.", "zero_of_the_shifts": "The blank only adds HfO₂ to HfO₂, which should shift nothing, yet its vacuum step lies 0.26 ± 0.05 V from that of the stack with no layer, for an unknown cause. So the zero of these shifts is unsure by about that much, and those from the blank were mostly more negative than the measured ones.", "threshold_shift_of_all_cells_V": {"mean": -1.238, "standard_error": 0.077, "cells": 121, "mean_from_the_stack_with_no_layer": -0.966}, "r2SCAN": {"vacuum_step_hafnia_less_silica_eV": -0.122, "slab_gap_eV": 3.629, "highest_filled_state_shares": {"O": 0.95, "Si": 0.01, "Hf": 0.03, "Sn": 0.01, "Na": 0.01}, "lowest_empty_state_shares": {"O": 0.59, "Si": 0.09, "Hf": 0.03, "Sn": 0.21, "Na": 0.08}, "threshold_shift_V": -1.449, "largest_force_left_eV_per_angstrom": 0.956, "dopants": {"Na": {"effective_coordination_number": 4.48, "oxygen_bond_angstrom": 2.438, "share_of_its_oxygens_on_Si": 0.56, "share_of_its_oxygens_on_Hf": 0.48}, "Sn": {"effective_coordination_number": 4.85, "oxygen_bond_angstrom": 2.033, "share_of_its_oxygens_on_Si": 0.6, "share_of_its_oxygens_on_Hf": 0.4}}, "Si_O_Si_bridges": 44, "oxygens_on_one_Si": 8, "O_O_bonds": 0}, "structure_from_the_learned_potentials": {"cell_angstrom": [10.5, 10.5, 28.0], "elements": "O Si Si O O Si Si O O Si O O O O O O Si Si O O O O O Si O O O O O Si O O Si Si Si O O O O O Si O Si O O Si O Si O O O O O O Si Si Si O Si O Si O O O O O Si Si Si O O O O O O O Hf O O Hf Hf O Hf O Hf O O Hf O O O Hf O O Hf O Hf O O Hf O O O O Hf O O O Hf Hf O O O Hf O Hf O Hf O O O Hf O Hf O Hf O O O Hf O O Hf O O Hf O Hf O O O Hf O O Sn O Na O Sn O Na O Na O Na O Na O Na", "tags": "011101101001001000001100111100000101100011010011010001100011010011011000122121121211212112122221111211222212211222212111211221121211122122112122111111111111111", "positions_angstrom": [[3.617, 1.126, 7.256], [10.138, 1.751, 11.95], [6.708, 0.839, 11.215], [7.559, 0.587, 9.83], [2.63, 7.328, 5.429], [7.176, 6.407, 11.724], [3.651, 1.215, 11.109], [6.095, 4.151, 5.666], [7.392, 7.228, 13.076], [1.507, 3.139, 6.052], [9.418, 0.23, 5.883], [2.004, 8.252, 9.896], [2.141, 4.634, 5.813], [0.182, 6.115, 5.875], [6.002, 3.288, 10.102], [10.441, 2.784, 5.719], [6.279, 2.517, 5.856], [1.749, 6.162, 6.205], [7.219, 9.412, 6.734], [8.988, 1.961, 7.806], [2.792, 10.4, 11.448], [9.432, 0.708, 12.958], [2.459, 2.173, 5.155], [8.832, 9.543, 6.835], [8.453, 4.228, 9.945], [4.363, 8.528, 10.872], [9.833, 8.126, 14.113], [2.179, 8.115, 12.546], [9.32, 8.074, 6.439], [2.61, 7.685, 8.524], [4.846, 8.746, 6.196], [6.202, 2.205, 7.455], [6.778, 5.261, 6.656], [8.793, 6.98, 14.042], [9.443, 6.507, 6.811], [9.966, 1.356, 10.338], [7.419, 2.248, 11.765], [1.699, 2.822, 7.647], [9.465, 6.393, 8.442], [7.808, 2.2, 5.404], [0.016, 4.782, 12.265], [5.876, 6.543, 10.77], [3.26, 8.761, 5.972], [0.149, 5.345, 10.695], [5.09, 1.649, 5.139], [9.194, 1.832, 6.181], [2.853, 1.842, 9.808], [2.792, 8.774, 11.287], [9.324, 9.931, 8.334], [8.43, 6.729, 10.751], [3.969, 6.852, 8.838], [2.619, 8.9, 7.45], [6.53, 4.688, 8.156], [6.777, 10.435, 12.542], [7.313, 3.658, 10.983], [3.077, 2.262, 8.283], [6.088, 8.315, 7.102], [6.265, 6.781, 6.612], [9.25, 5.665, 9.87], [9.75, 3.336, 12.206], [3.602, 1.123, 5.625], [5.17, 0.845, 10.684], [8.343, 5.433, 6.312], [1.749, 6.509, 7.812], [8.094, 6.235, 15.294], [9.606, 5.679, 13.232], [5.746, 3.326, 8.533], [8.989, 0.864, 9.092], [5.094, 7.577, 9.829], [5.972, 8.356, 8.734], [3.092, 10.142, 5.122], [4.138, 3.494, 8.383], [3.914, 8.059, 17.139], [0.277, 7.854, 20.854], [0.326, 9.605, 22.809], [6.546, 0.908, 17.275], [1.691, 9.603, 21.334], [4.224, 5.935, 18.514], [9.074, 0.802, 17.138], [6.94, 2.596, 21.353], [0.007, 7.824, 18.724], [5.529, 0.851, 20.864], [7.969, 2.544, 17.415], [3.839, 0.73, 17.156], [9.532, 4.347, 22.445], [1.612, 4.311, 17.281], [8.384, 9.601, 22.875], [0.091, 4.35, 18.679], [2.914, 2.579, 15.259], [8.052, 4.346, 21.066], [6.605, 7.762, 17.249], [6.94, 6.097, 21.352], [3.127, 9.601, 22.869], [8.386, 6.101, 22.874], [1.691, 2.602, 21.332], [6.642, 9.59, 19.143], [5.271, 7.832, 18.706], [9.382, 9.592, 18.99], [3.804, 2.332, 12.288], [6.943, 9.598, 21.348], [4.128, 9.611, 19.113], [4.186, 2.829, 18.412], [5.57, 2.597, 22.825], [5.525, 4.346, 20.866], [1.69, 6.103, 21.334], [2.806, 7.854, 21.05], [1.448, 2.517, 19.16], [8.055, 7.848, 21.061], [9.53, 7.849, 22.444], [5.488, 4.374, 18.764], [6.715, 6.081, 19.199], [5.526, 7.842, 20.866], [8.385, 2.596, 22.878], [9.532, 0.85, 22.443], [5.571, 6.095, 22.825], [2.686, 9.6, 17.68], [0.275, 4.352, 20.853], [5.246, 0.859, 18.73], [7.465, 9.545, 15.38], [6.615, 4.294, 17.129], [0.327, 2.602, 22.81], [2.489, 2.436, 17.343], [6.691, 2.601, 19.204], [4.273, 4.35, 22.447], [5.57, 9.599, 22.816], [2.647, 6.278, 17.225], [1.401, 6.131, 19.18], [2.809, 0.851, 21.048], [9.417, 6.041, 18.893], [4.274, 7.85, 22.447], [3.05, 5.891, 15.451], [9.101, 7.865, 17.227], [10.445, 0.813, 18.728], [2.804, 4.355, 21.051], [0.326, 6.101, 22.811], [7.907, 9.556, 17.441], [0.28, 0.856, 20.853], [4.275, 0.849, 22.445], [1.408, 9.6, 19.242], [1.319, 0.751, 17.201], [8.057, 0.849, 21.058], [8.018, 6.092, 17.378], [3.128, 2.602, 22.861], [3.128, 6.104, 22.866], [7.856, 0.485, 14.175], [1.173, 1.689, 12.47], [5.236, 1.987, 15.646], [9.408, 2.588, 18.924], [2.348, 2.929, 13.479], [9.171, 4.275, 17.087], [0.642, 9.631, 13.287], [7.576, 2.188, 15.129], [2.357, 4.911, 9.712], [7.099, 4.804, 12.108], [1.527, 6.861, 14.191], [1.377, 7.951, 17.192], [5.795, 7.748, 15.16], [1.542, 4.612, 12.798], [8.053, 4.166, 14.366]]}, "structure_after_r2SCAN": {"cell_angstrom": [10.5, 10.5, 28.0], "elements": "O Si Si O O Si Si O O Si O O O O O O Si Si O O O O O Si O O O O O Si O O Si Si Si O O O O O Si O Si O O Si O Si O O O O O O Si Si Si O Si O Si O O O O O Si Si Si O O O O O O O Hf O O Hf Hf O Hf O Hf O O Hf O O O Hf O O Hf O Hf O O Hf O O O O Hf O O O Hf Hf O O O Hf O Hf O Hf O O O Hf O Hf O Hf O O O Hf O O Hf O O Hf O Hf O O O Hf O O Sn O Na O Sn O Na O Na O Na O Na O Na", "tags": "011101101001001000001100111100000101100011010011010001100011010011011000122121121211212112122221111211222212211222212111211221121211122122112122111111111111111", "positions_angstrom": [[3.617, 1.126, 7.256], [10.32, 1.603, 11.933], [6.797, 0.633, 11.132], [7.576, 0.63, 9.698], [2.63, 7.328, 5.429], [7.115, 6.155, 11.539], [3.733, 1.198, 11.092], [6.095, 4.151, 5.666], [7.315, 7.003, 12.857], [1.507, 3.139, 6.052], [9.418, 0.23, 5.883], [2.074, 8.234, 9.943], [2.141, 4.634, 5.813], [0.182, 6.115, 5.875], [6.004, 3.145, 10.074], [10.441, 2.784, 5.719], [6.279, 2.517, 5.856], [1.749, 6.162, 6.205], [7.219, 9.412, 6.734], [8.988, 1.961, 7.806], [2.878, 10.378, 11.461], [9.688, 0.407, 12.783], [2.459, 2.173, 5.155], [8.832, 9.543, 6.835], [8.451, 4.013, 9.843], [4.42, 8.408, 10.969], [9.532, 8.094, 13.824], [2.292, 8.134, 12.66], [9.32, 8.074, 6.439], [2.61, 7.685, 8.524], [4.846, 8.746, 6.196], [6.202, 2.205, 7.455], [6.778, 5.261, 6.656], [8.722, 6.685, 13.752], [9.443, 6.507, 6.811], [10.066, 1.306, 10.29], [7.435, 2.047, 11.76], [1.699, 2.822, 7.647], [9.465, 6.393, 8.442], [7.808, 2.2, 5.404], [0.105, 4.612, 12.032], [5.816, 6.339, 10.612], [3.26, 8.761, 5.972], [0.155, 5.131, 10.454], [5.09, 1.649, 5.139], [9.194, 1.832, 6.181], [2.909, 1.743, 9.768], [2.853, 8.762, 11.346], [9.324, 9.931, 8.334], [8.374, 6.504, 10.61], [3.969, 6.852, 8.838], [2.619, 8.9, 7.45], [6.53, 4.688, 8.156], [7.044, 9.969, 12.188], [7.353, 3.418, 10.918], [3.077, 2.262, 8.283], [6.088, 8.315, 7.102], [6.265, 6.781, 6.612], [9.23, 5.466, 9.746], [9.777, 3.202, 12.151], [3.602, 1.123, 5.625], [5.23, 0.697, 10.71], [8.343, 5.433, 6.312], [1.749, 6.509, 7.812], [8.159, 5.527, 14.721], [9.858, 5.732, 12.904], [5.746, 3.326, 8.533], [9.047, 0.869, 9.078], [5.1, 7.542, 9.819], [5.972, 8.356, 8.734], [3.092, 10.142, 5.122], [4.138, 3.494, 8.383], [3.842, 6.9, 16.377], [0.217, 6.764, 20.154], [0.266, 8.516, 22.109], [6.547, -0.125, 16.722], [1.632, 8.514, 20.634], [4.143, 4.81, 17.775], [9.078, -0.302, 16.332], [6.881, 1.507, 20.653], [-0.04, 6.796, 18.042], [5.47, -0.238, 20.164], [7.904, 1.514, 16.712], [3.836, -0.409, 16.479], [9.472, 3.258, 21.745], [1.573, 3.217, 16.607], [8.325, 8.511, 22.175], [0.026, 3.254, 17.972], [3.139, 1.696, 14.851], [7.992, 3.257, 20.366], [6.545, 6.697, 16.612], [6.881, 5.008, 20.652], [3.068, 8.512, 22.169], [8.326, 5.011, 22.174], [1.632, 1.513, 20.632], [6.548, 8.488, 18.489], [5.203, 6.709, 18.033], [9.332, 8.586, 18.345], [3.92, 2.41, 12.128], [6.884, 8.509, 20.648], [4.059, 8.462, 18.404], [4.152, 1.7, 17.837], [5.511, 1.507, 22.125], [5.465, 3.257, 20.166], [1.631, 5.014, 20.634], [2.747, 6.764, 20.35], [1.377, 1.417, 18.459], [7.995, 6.759, 20.361], [9.471, 6.76, 21.744], [5.458, 3.258, 18.084], [6.636, 5.001, 18.513], [5.466, 6.753, 20.166], [8.325, 1.507, 22.178], [9.473, -0.239, 21.743], [5.512, 5.006, 22.125], [2.665, 8.488, 16.964], [0.215, 3.262, 20.153], [5.186, -0.23, 18.084], [7.136, 8.655, 14.9], [6.599, 3.288, 16.442], [0.268, 1.513, 22.11], [2.53, 1.32, 16.7], [6.652, 1.577, 18.53], [4.214, 3.261, 21.747], [5.51, 8.51, 22.116], [2.538, 5.14, 16.596], [1.396, 5.087, 18.421], [2.749, -0.238, 20.348], [9.386, 4.992, 18.244], [4.214, 6.76, 21.747], [2.864, 4.634, 14.688], [9.056, 6.868, 16.615], [10.424, -0.257, 17.984], [2.745, 3.266, 20.351], [0.267, 5.011, 22.111], [7.808, 8.524, 16.846], [0.22, -0.233, 20.153], [4.215, -0.24, 21.745], [1.363, 8.491, 18.497], [1.319, -0.362, 16.425], [7.998, -0.24, 20.358], [7.977, 5.066, 16.762], [3.068, 1.512, 22.161], [3.068, 5.014, 22.166], [8.22, -0.557, 13.864], [1.31, 1.742, 12.511], [5.25, 0.541, 14.789], [9.372, 1.499, 18.161], [2.571, 2.999, 13.469], [9.146, 3.287, 16.377], [0.911, 9.653, 13.743], [7.583, 1.192, 14.623], [2.564, 4.9, 10.114], [7.087, 4.589, 11.996], [1.458, 6.528, 13.858], [1.311, 6.831, 16.405], [5.587, 7.043, 14.617], [1.67, 4.462, 12.344], [8.037, 3.325, 13.998]]}, "run_times": ["melt and quench of 2 cells with the learned potential PET-MAD, 64 runs (159 atoms): 3,221 to 5,228 s each on 4 vCPUs (AMD EPYC, Intel Xeon).", "r²SCAN relaxation, 124 runs (159 atoms): 97 to 925 s each on 16 vCPUs (AMD EPYC, Intel Xeon).", "HSE06 single point, 4 runs (159 atoms): 355 to 766 s each on 16 vCPUs (AMD EPYC, Intel Xeon)."]}